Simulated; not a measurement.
{"step": "ScCl3* + SiI3* → ScCl2* + SiClI3*", "face": "ScSi(010)", "about": "Part of a network of reactions for the thermal atomic layer deposition of ScSi on itself. The slab was cut from the crystal at rev-vdW-DF2's lattice (a = 3.975, b = 9.870, c = 3.658 Å), and is 7.6 Å thick, with its lowest 50% of atoms held and Sc and Si outermost. In rev-vdW-DF2 it had the lowest surface energy of 26 endings of 9 low-index faces that aren't polar, each in its smallest cell, at chemical potentials midway between those of the film's equilibria with its two neighbouring solids. In rev-vdW-DF2's tests of this slab with Cl, CO and an adatom, a finer k-mesh than the energies' moved an energy of adsorption by up to 0.01 eV (0.6%), a wider cell (where the site was the same) by 0.007 eV (0.3%), and more held layers by 0.02 eV (1.1%), where the percentages are of those energies' mean size. Its low work function can bring the program's warning of density in the vacuum, but 7.5 Å more vacuum moved the energies of HN(CH₃)₂, CH₃ and Br by at most 0.001 eV (0.1% of their binding).", "method": "Plane-wave PAW DFT in our DFT code. rev-vdW-DF2 made the structures and vibrations, from starts that learned potentials proposed, and r²SCAN+rVV10, optB88-vdW and RPBE are single points on those structures. optB88-vdW is close kin to rev-vdW-DF2, so their agreement shows little, and RPBE has no dispersion, so it binds large fragments too weakly. A star marks what is adsorbed. Each fragment is alone in its cell on a clean face, where a film that grows is crowded and rough. Energies are electronic, with no zero-point energy unless they say so. The slab is Sc32Si32, with its lowest 32 atoms held, in a cell of 1.16 nm² by 22.5 Å, with a dipole correction. Its k-mesh is 2×2 shifted for structures and 3×3 for energies, which are extrapolated from a Gaussian smearing of 0.2 eV. Each energy had a search for lower electronic states. rev-vdW-DF2's also tested for a magnet, and the other methods have spin only where it found one. Reactants and products are each at their lowest found, and apart, from runs that aren't among those timed here. For a metal complex that any cycle doses, a whole silane, H2, O2, O3 and N2O, that is only among the forms in which it lands from the gas.", "search": "The learned potential PET-MAD began 36 scans and 80 guesses with the bonds half made, and refined the lowest.", "known_errors": ["Against 9 binding energies of H, O and small molecules on Ru, Rh and Ir, derived from measurements, the mean absolute error was 0.33 eV (29% of the mean size) in rev-vdW-DF2, 0.49 (43%) in r²SCAN+rVV10, 0.33 (29%) in optB88-vdW and 0.29 (25%) in RPBE. In rev-vdW-DF2, all of them were too strong. RPBE's error is mostly that of NH₃ and two alkanes, which it binds too weakly or not at all. In rev-vdW-DF2, 7 differences between them of over 0.2 eV (0.61 on average) were 25% off, and 100% had the right sign. So rev-vdW-DF2 missed our pass mark (0.2 eV and 25%, with differences under 50% off and 85% right in sign). Trends between faces are barely tested. No measured case had a halogen, a precursor or a large ligand, or was on Mo or a compound.", "In all 26 whole reactions that were checked against tabulated enthalpies (of metal halides, carbonyls and RuO₄), all four methods put the way from the gaseous precursor to the film too far uphill, by a mean 1.6 to 1.9 eV a molecule (47% to 57% of the mean size). Their spread doesn't show this error, and how it's shared among the steps is unknown.", "A random 162 steps were searched again on PET-MAD alone, about three times as hard and from another seed. In rev-vdW-DF2 its top was over 0.1 eV lower (about 14% of a typical barrier) in 24, and that much higher in 11. Only 10 of the lower ones were converged saddles that lead to the products, and those were at most 0.5 eV lower.", "As a test of the program alone, VASP made r²SCAN+rVV10 single points on the same structures for 1099 steps of smaller fragments without spin. Its barriers differed from our DFT code's by a mean 0.004 eV (0.6% of their mean size), and by at most 0.03."], "outcome": "Its barrier is unknown, which doesn't show that the step is slow. The search with the potential found no path from these reactants to these products.", "notes": ["SiClI3* has no energy, as it relaxed to SiClI2* + I*."], "run_times": ["a search for a fragment's poses with the learned potential PET-MAD (68 atoms): 387 s on 16 vCPUs (Intel Xeon).", "a search for a step's saddles with the learned potential PET-MAD (72 atoms): 1,258 s on 16 vCPUs (AMD EPYC)."]}